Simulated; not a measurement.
{"series": "F beside Al on the Ga site of amorphous InGaZnO₄ in a stack of amorphous Al₂O₃ on amorphous InGaZnO₄, by its depth at interface 1, amorphous InGaZnO₄ under amorphous Al₂O₃", "what_changes": "its depth, and with it the local bonds and strain, which differ from site to site", "about": "These values are gathered from the members' own records, and the series may have further members that aren't given here. A pair of members is compared in the methods that have both. The methods disagree on it if two put it in opposite orders, each by more than any stated margin, and it's otherwise too close to tell if one is within that margin. Signs are counted likewise. A percentage is null where the mean size is within the margin. Agreement between methods doesn't show that they're right.", "quantities": [{"quantity": "the binding energy against the free atoms or radicals, in eV, with the Fermi level at mid-gap in amorphous InGaZnO₄", "methods_and_checks": ["Plane-wave PAW DFT, with waves that fade out about a cutoff of 510 eV and end at 561, the one k-point (¼, ¼, ¼) and 0.01 eV of Gaussian smearing. The meta-GGA r²SCAN and the screened hybrid HSE06 each relaxed all the atoms, at a fixed lattice. The learned potential PET-MAD proposed the forms. Each defect is in its lowest held charge, and a group such as OH is whole unless a note says otherwise. A layer's band edges are calculated apart, in the same functional on a k-mesh, and lined up by the potential at its inner atoms. They are the bulk material's, and lack a thin layer's confinement, though a monolayer's are those of the lone sheet. A crystal's have r²SCAN's shift from spin–orbit coupling, which nothing else has, and a glass's lie in the tails of its bands. Against 10 measured activation energies of H₂'s reaction with dangling bonds and of the H's loss, with zero-point terms, HSE06 was 0.35 eV off on average (16% of their size). That missed our marks, but beat predicting no change between like cases. The others' mean misses were: HISS 0.36 eV (17%), r²SCAN 0.39 eV (18%). At the Si and Ge of a channel, its barriers counted from H₂ in the gas were on average 0.33 eV too low (21%), and its energies to free an H atom 0.48 eV too high (18%). Some of the measured barriers count from H₂ dissolved in the oxide, which could move that first error by 0.1 eV (6%) either way. Those are all in Si, SiGe, SiC or SiO₂, and no other material's, passivant's or step's energy was checked. r²SCAN's anharmonic X–H stretches were on average 2.6% from 12 measured ones, some of them on free surfaces. That failed our check, as it did no better between like cases than predicting no change. Against 10 measured levels of dangling bonds at Si and SiC under SiO₂, HSE06 was 0.58 eV off on average (28% of the gap). That failed our check, as it did no better between like cases than predicting no change. On Si its +1/0 levels were on average 0.31 eV too low (28%), and its 0/−1 levels 0.13 eV too high (12%). On SiC those of a C adatom over a second-layer C, which may not be the measured centre, were 2.01 eV too high (62%). Against 46 measured levels of main-group defects in bulk crystals, placed in the middle of such stacks' channels, HSE06 gave a value for 43, and was 0.13 eV off on average (7% of the gap). That missed our marks, but beat predicting no change between like cases. Against 24 measured levels of transition metals placed likewise, HSE06 was 0.18 eV off on average (13% of the gap). That passed our check. Against 9 measured levels in insulators, which are less surely assigned, HSE06 gave a value for 7, and was 0.54 eV off on average (8% of the insulator's calculated gap), mostly too low. That missed our marks, but beat predicting no change between like cases. Against 36 measured valence offsets at insulators, HSE06 was 0.73 eV off on average (36% of their size), mostly too low. That missed our marks, but beat predicting no change between like cases. HSE06's isotropic hyperfine couplings were a median of 22% from 9 measured ones. That missed our marks, but beat predicting no change between like cases. For amorphous Al₂O₃ on amorphous InGaZnO₄, the HSE06 barrier for holes from amorphous InGaZnO₄ into amorphous Al₂O₃, as a mean over its interfaces, is 1.21 eV (127%) under one laboratory's measurement, and has the opposite sign, so which side's band edge is the higher is probably wrong here."], "members": [{"member": "at a depth of 0.4 Å (Ga14, which was bonded to four O)", "note": "At mid-gap HSE06 has the charge 0 when bare, and +2 with the passivant. With the passivant: In HSE06 these atoms have left their sites in the clean stack, by up to 2.9 Å: in charge +2 and +1, O84, O138 and O266; in charge 0 and −1, Al271, O84, O138 and O266. The energies and levels of such a charge include that rearrangement. With the passivant: In HSE06's charge −1 the stack has rebonded well beyond the defect, and an atom over 5 Å away has moved by over 1 Å. Its energy and levels include that rearrangement. With the passivant: In HSE06's charge +2 the stack's own anions have bonded to each other (O84–O138), which takes two holes. A level that makes such a bond may be the stack's own, and the search reaches it beside only some defects. "}, {"member": "at a depth of 2.2 Å (Ga3, which was bonded to five O)", "note": "At mid-gap HSE06 has the charge +2 when bare, and −1 with the passivant. Bare: In HSE06 these atoms have left their sites in the clean stack, by up to 1.8 Å: in charge +2, O138 and O266; in charge +1, O266. The energies and levels of such a charge include that rearrangement. Bare: In HSE06's charge +2 the stack's own anions have bonded to each other (O104–O138), which takes two holes. A level that makes such a bond may be the stack's own, and the search reaches it beside only some defects. With the passivant: In charge +1 the atoms ended in different forms in HSE06 and r²SCAN, so part of their difference is one of structure. With the passivant: In HSE06's charge +1 the stack's own anions have bonded to each other (O266–O268), which takes two holes. A level that makes such a bond may be the stack's own, and the search reaches it beside only some defects. With the passivant: In HSE06 the far atoms' potential fits the model of charge −1 poorly, so its correction is less sure.", "HSE06": 2.33, "HISS": 2.22, "r²SCAN": 3.25}, {"member": "at a depth of 6.3 Å (Ga1, which was bonded to four O)", "note": "At mid-gap HSE06 has the charge 0 when bare, and −1 with the passivant. ", "HSE06": 1.83, "HISS": 1.98, "r²SCAN": 2.38}]}, {"quantity": "the energy that passivation takes up, in eV, with atoms exchanged with their elements and the Fermi level at mid-gap in amorphous InGaZnO₄", "methods_and_checks": ["Plane-wave PAW DFT, with waves that fade out about a cutoff of 510 eV and end at 561, the one k-point (¼, ¼, ¼) and 0.01 eV of Gaussian smearing. The meta-GGA r²SCAN and the screened hybrid HSE06 each relaxed all the atoms, at a fixed lattice. The learned potential PET-MAD proposed the forms. Each defect is in its lowest held charge, and a group such as OH is whole unless a note says otherwise. A layer's band edges are calculated apart, in the same functional on a k-mesh, and lined up by the potential at its inner atoms. They are the bulk material's, and lack a thin layer's confinement, though a monolayer's are those of the lone sheet. A crystal's have r²SCAN's shift from spin–orbit coupling, which nothing else has, and a glass's lie in the tails of its bands. Against 10 measured activation energies of H₂'s reaction with dangling bonds and of the H's loss, with zero-point terms, HSE06 was 0.35 eV off on average (16% of their size). That missed our marks, but beat predicting no change between like cases. The others' mean misses were: HISS 0.36 eV (17%), r²SCAN 0.39 eV (18%). At the Si and Ge of a channel, its barriers counted from H₂ in the gas were on average 0.33 eV too low (21%), and its energies to free an H atom 0.48 eV too high (18%). Some of the measured barriers count from H₂ dissolved in the oxide, which could move that first error by 0.1 eV (6%) either way. Those are all in Si, SiGe, SiC or SiO₂, and no other material's, passivant's or step's energy was checked. r²SCAN's anharmonic X–H stretches were on average 2.6% from 12 measured ones, some of them on free surfaces. That failed our check, as it did no better between like cases than predicting no change. Against 10 measured levels of dangling bonds at Si and SiC under SiO₂, HSE06 was 0.58 eV off on average (28% of the gap). That failed our check, as it did no better between like cases than predicting no change. On Si its +1/0 levels were on average 0.31 eV too low (28%), and its 0/−1 levels 0.13 eV too high (12%). On SiC those of a C adatom over a second-layer C, which may not be the measured centre, were 2.01 eV too high (62%). Against 46 measured levels of main-group defects in bulk crystals, placed in the middle of such stacks' channels, HSE06 gave a value for 43, and was 0.13 eV off on average (7% of the gap). That missed our marks, but beat predicting no change between like cases. Against 24 measured levels of transition metals placed likewise, HSE06 was 0.18 eV off on average (13% of the gap). That passed our check. Against 9 measured levels in insulators, which are less surely assigned, HSE06 gave a value for 7, and was 0.54 eV off on average (8% of the insulator's calculated gap), mostly too low. That missed our marks, but beat predicting no change between like cases. Against 36 measured valence offsets at insulators, HSE06 was 0.73 eV off on average (36% of their size), mostly too low. That missed our marks, but beat predicting no change between like cases. HSE06's isotropic hyperfine couplings were a median of 22% from 9 measured ones. That missed our marks, but beat predicting no change between like cases. For amorphous Al₂O₃ on amorphous InGaZnO₄, the HSE06 barrier for holes from amorphous InGaZnO₄ into amorphous Al₂O₃, as a mean over its interfaces, is 1.21 eV (127%) under one laboratory's measurement, and has the opposite sign, so which side's band edge is the higher is probably wrong here."], "members": [{"member": "at a depth of 0.4 Å (Ga14, which was bonded to four O)", "note": "At mid-gap HSE06 has the charge 0 when bare, and +2 with the passivant. With the passivant: In HSE06 these atoms have left their sites in the clean stack, by up to 2.9 Å: in charge +2 and +1, O84, O138 and O266; in charge 0 and −1, Al271, O84, O138 and O266. The energies and levels of such a charge include that rearrangement. With the passivant: In HSE06's charge −1 the stack has rebonded well beyond the defect, and an atom over 5 Å away has moved by over 1 Å. Its energy and levels include that rearrangement. With the passivant: In HSE06's charge +2 the stack's own anions have bonded to each other (O84–O138), which takes two holes. A level that makes such a bond may be the stack's own, and the search reaches it beside only some defects. ", "r²SCAN": -2.0}, {"member": "at a depth of 2.2 Å (Ga3, which was bonded to five O)", "note": "At mid-gap HSE06 has the charge +2 when bare, and −1 with the passivant. Bare: In HSE06 these atoms have left their sites in the clean stack, by up to 1.8 Å: in charge +2, O138 and O266; in charge +1, O266. The energies and levels of such a charge include that rearrangement. Bare: In HSE06's charge +2 the stack's own anions have bonded to each other (O104–O138), which takes two holes. A level that makes such a bond may be the stack's own, and the search reaches it beside only some defects. With the passivant: In charge +1 the atoms ended in different forms in HSE06 and r²SCAN, so part of their difference is one of structure. With the passivant: In HSE06's charge +1 the stack's own anions have bonded to each other (O266–O268), which takes two holes. A level that makes such a bond may be the stack's own, and the search reaches it beside only some defects. With the passivant: In HSE06 the far atoms' potential fits the model of charge −1 poorly, so its correction is less sure.", "HSE06": -1.55, "HISS": -1.57, "r²SCAN": -2.39}, {"member": "at a depth of 6.3 Å (Ga1, which was bonded to four O)", "note": "At mid-gap HSE06 has the charge 0 when bare, and −1 with the passivant. ", "HSE06": -1.05, "HISS": -1.34, "r²SCAN": -1.52}]}, {"quantity": "the level +1/0 with the passivant, in eV over the valence edge of amorphous InGaZnO₄", "methods_and_checks": ["Plane-wave PAW DFT, with waves that fade out about a cutoff of 510 eV and end at 561, the one k-point (¼, ¼, ¼) and 0.01 eV of Gaussian smearing. The meta-GGA r²SCAN and the screened hybrid HSE06 each relaxed all the atoms, at a fixed lattice. The learned potential PET-MAD proposed the forms. Each defect is in its lowest held charge, and a group such as OH is whole unless a note says otherwise. A layer's band edges are calculated apart, in the same functional on a k-mesh, and lined up by the potential at its inner atoms. They are the bulk material's, and lack a thin layer's confinement, though a monolayer's are those of the lone sheet. A crystal's have r²SCAN's shift from spin–orbit coupling, which nothing else has, and a glass's lie in the tails of its bands. Against 10 measured activation energies of H₂'s reaction with dangling bonds and of the H's loss, with zero-point terms, HSE06 was 0.35 eV off on average (16% of their size). That missed our marks, but beat predicting no change between like cases. The others' mean misses were: HISS 0.36 eV (17%), r²SCAN 0.39 eV (18%). At the Si and Ge of a channel, its barriers counted from H₂ in the gas were on average 0.33 eV too low (21%), and its energies to free an H atom 0.48 eV too high (18%). Some of the measured barriers count from H₂ dissolved in the oxide, which could move that first error by 0.1 eV (6%) either way. Those are all in Si, SiGe, SiC or SiO₂, and no other material's, passivant's or step's energy was checked. r²SCAN's anharmonic X–H stretches were on average 2.6% from 12 measured ones, some of them on free surfaces. That failed our check, as it did no better between like cases than predicting no change. Against 10 measured levels of dangling bonds at Si and SiC under SiO₂, HSE06 was 0.58 eV off on average (28% of the gap). That failed our check, as it did no better between like cases than predicting no change. On Si its +1/0 levels were on average 0.31 eV too low (28%), and its 0/−1 levels 0.13 eV too high (12%). On SiC those of a C adatom over a second-layer C, which may not be the measured centre, were 2.01 eV too high (62%). Against 46 measured levels of main-group defects in bulk crystals, placed in the middle of such stacks' channels, HSE06 gave a value for 43, and was 0.13 eV off on average (7% of the gap). That missed our marks, but beat predicting no change between like cases. Against 24 measured levels of transition metals placed likewise, HSE06 was 0.18 eV off on average (13% of the gap). That passed our check. Against 9 measured levels in insulators, which are less surely assigned, HSE06 gave a value for 7, and was 0.54 eV off on average (8% of the insulator's calculated gap), mostly too low. That missed our marks, but beat predicting no change between like cases. Against 36 measured valence offsets at insulators, HSE06 was 0.73 eV off on average (36% of their size), mostly too low. That missed our marks, but beat predicting no change between like cases. HSE06's isotropic hyperfine couplings were a median of 22% from 9 measured ones. That missed our marks, but beat predicting no change between like cases. For amorphous Al₂O₃ on amorphous InGaZnO₄, the HSE06 barrier for holes from amorphous InGaZnO₄ into amorphous Al₂O₃, as a mean over its interfaces, is 1.21 eV (127%) under one laboratory's measurement, and has the opposite sign, so which side's band edge is the higher is probably wrong here."], "members": [{"member": "at a depth of 0.4 Å (Ga14, which was bonded to four O)", "note": "In HSE06 these two charges are never the lowest together. With the passivant: In HSE06 these atoms have left their sites in the clean stack, by up to 2.9 Å: in charge +2 and +1, O84, O138 and O266; in charge 0 and −1, Al271, O84, O138 and O266. The energies and levels of such a charge include that rearrangement. With the passivant: In HSE06's charge −1 the stack has rebonded well beyond the defect, and an atom over 5 Å away has moved by over 1 Å. Its energy and levels include that rearrangement. With the passivant: In HSE06's charge +2 the stack's own anions have bonded to each other (O84–O138), which takes two holes. A level that makes such a bond may be the stack's own, and the search reaches it beside only some defects. ", "HSE06": 2.02, "HISS": 2.59, "r²SCAN": 1.0}, {"member": "at a depth of 2.2 Å (Ga3, which was bonded to five O)", "note": "In HSE06 these two charges are never the lowest together. Bare: In HSE06 these atoms have left their sites in the clean stack, by up to 1.8 Å: in charge +2, O138 and O266; in charge +1, O266. The energies and levels of such a charge include that rearrangement. Bare: In HSE06's charge +2 the stack's own anions have bonded to each other (O104–O138), which takes two holes. A level that makes such a bond may be the stack's own, and the search reaches it beside only some defects. With the passivant: In charge +1 the atoms ended in different forms in HSE06 and r²SCAN, so part of their difference is one of structure. With the passivant: In HSE06's charge +1 the stack's own anions have bonded to each other (O266–O268), which takes two holes. A level that makes such a bond may be the stack's own, and the search reaches it beside only some defects. With the passivant: In HSE06 the far atoms' potential fits the model of charge −1 poorly, so its correction is less sure.", "HSE06": 1.45, "HISS": 2.0, "TASK": 0.1, "r²SCAN": 0.27}]}, {"quantity": "the level +1/−1 with the passivant, in eV over the valence edge of amorphous InGaZnO₄", "methods_and_checks": ["Plane-wave PAW DFT, with waves that fade out about a cutoff of 510 eV and end at 561, the one k-point (¼, ¼, ¼) and 0.01 eV of Gaussian smearing. The meta-GGA r²SCAN and the screened hybrid HSE06 each relaxed all the atoms, at a fixed lattice. The learned potential PET-MAD proposed the forms. Each defect is in its lowest held charge, and a group such as OH is whole unless a note says otherwise. A layer's band edges are calculated apart, in the same functional on a k-mesh, and lined up by the potential at its inner atoms. They are the bulk material's, and lack a thin layer's confinement, though a monolayer's are those of the lone sheet. A crystal's have r²SCAN's shift from spin–orbit coupling, which nothing else has, and a glass's lie in the tails of its bands. Against 10 measured activation energies of H₂'s reaction with dangling bonds and of the H's loss, with zero-point terms, HSE06 was 0.35 eV off on average (16% of their size). That missed our marks, but beat predicting no change between like cases. The others' mean misses were: HISS 0.36 eV (17%), r²SCAN 0.39 eV (18%). At the Si and Ge of a channel, its barriers counted from H₂ in the gas were on average 0.33 eV too low (21%), and its energies to free an H atom 0.48 eV too high (18%). Some of the measured barriers count from H₂ dissolved in the oxide, which could move that first error by 0.1 eV (6%) either way. Those are all in Si, SiGe, SiC or SiO₂, and no other material's, passivant's or step's energy was checked. r²SCAN's anharmonic X–H stretches were on average 2.6% from 12 measured ones, some of them on free surfaces. That failed our check, as it did no better between like cases than predicting no change. Against 10 measured levels of dangling bonds at Si and SiC under SiO₂, HSE06 was 0.58 eV off on average (28% of the gap). That failed our check, as it did no better between like cases than predicting no change. On Si its +1/0 levels were on average 0.31 eV too low (28%), and its 0/−1 levels 0.13 eV too high (12%). On SiC those of a C adatom over a second-layer C, which may not be the measured centre, were 2.01 eV too high (62%). Against 46 measured levels of main-group defects in bulk crystals, placed in the middle of such stacks' channels, HSE06 gave a value for 43, and was 0.13 eV off on average (7% of the gap). That missed our marks, but beat predicting no change between like cases. Against 24 measured levels of transition metals placed likewise, HSE06 was 0.18 eV off on average (13% of the gap). That passed our check. Against 9 measured levels in insulators, which are less surely assigned, HSE06 gave a value for 7, and was 0.54 eV off on average (8% of the insulator's calculated gap), mostly too low. That missed our marks, but beat predicting no change between like cases. Against 36 measured valence offsets at insulators, HSE06 was 0.73 eV off on average (36% of their size), mostly too low. That missed our marks, but beat predicting no change between like cases. HSE06's isotropic hyperfine couplings were a median of 22% from 9 measured ones. That missed our marks, but beat predicting no change between like cases. For amorphous Al₂O₃ on amorphous InGaZnO₄, the HSE06 barrier for holes from amorphous InGaZnO₄ into amorphous Al₂O₃, as a mean over its interfaces, is 1.21 eV (127%) under one laboratory's measurement, and has the opposite sign, so which side's band edge is the higher is probably wrong here."], "members": [{"member": "at a depth of 0.4 Å (Ga14, which was bonded to four O)", "note": "With the passivant: In HSE06 these atoms have left their sites in the clean stack, by up to 2.9 Å: in charge +2 and +1, O84, O138 and O266; in charge 0 and −1, Al271, O84, O138 and O266. The energies and levels of such a charge include that rearrangement. With the passivant: In HSE06's charge −1 the stack has rebonded well beyond the defect, and an atom over 5 Å away has moved by over 1 Å. Its energy and levels include that rearrangement. With the passivant: In HSE06's charge +2 the stack's own anions have bonded to each other (O84–O138), which takes two holes. A level that makes such a bond may be the stack's own, and the search reaches it beside only some defects. ", "HSE06": 1.46, "HISS": 1.86, "TASK": 0.58, "r²SCAN": 0.59}, {"member": "at a depth of 2.2 Å (Ga3, which was bonded to five O)", "note": "Bare: In HSE06 these atoms have left their sites in the clean stack, by up to 1.8 Å: in charge +2, O138 and O266; in charge +1, O266. The energies and levels of such a charge include that rearrangement. Bare: In HSE06's charge +2 the stack's own anions have bonded to each other (O104–O138), which takes two holes. A level that makes such a bond may be the stack's own, and the search reaches it beside only some defects. With the passivant: In charge +1 the atoms ended in different forms in HSE06 and r²SCAN, so part of their difference is one of structure. With the passivant: In HSE06's charge +1 the stack's own anions have bonded to each other (O266–O268), which takes two holes. A level that makes such a bond may be the stack's own, and the search reaches it beside only some defects. With the passivant: In HSE06 the far atoms' potential fits the model of charge −1 poorly, so its correction is less sure.", "HSE06": 1.08, "HISS": 1.65, "TASK": -0.27, "r²SCAN": 0.08}], "agreement": {"margin": 0.05, "HISS against HSE06": {"on_each_member's_sign": {"agree": 2, "disagree": 0}, "on_each_pair's_order": {"agree": 1, "disagree": 0}, "mean_difference": 0.485, "mean_absolute_difference_as_percent_of_the_mean_size": 38.2, "mean_absolute_difference_in_changes_between_members_as_percent_of_their_mean_size": 44.7}, "TASK against HSE06": {"on_each_member's_sign": {"agree": 1, "disagree": 1}, "on_each_pair's_order": {"agree": 1, "disagree": 0}, "mean_difference": -1.11, "mean_absolute_difference_as_percent_of_the_mean_size": 87.8, "mean_absolute_difference_in_changes_between_members_as_percent_of_their_mean_size": 123.7}, "r²SCAN against HSE06": {"on_each_member's_sign": {"agree": 2, "disagree": 0}, "on_each_pair's_order": {"agree": 1, "disagree": 0}, "mean_difference": -0.935, "mean_absolute_difference_as_percent_of_the_mean_size": 73.6, "mean_absolute_difference_in_changes_between_members_as_percent_of_their_mean_size": 34.2}}}, {"quantity": "the level 0/−1 with the passivant, in eV over the valence edge of amorphous InGaZnO₄", "methods_and_checks": ["Plane-wave PAW DFT, with waves that fade out about a cutoff of 510 eV and end at 561, the one k-point (¼, ¼, ¼) and 0.01 eV of Gaussian smearing. The meta-GGA r²SCAN and the screened hybrid HSE06 each relaxed all the atoms, at a fixed lattice. The learned potential PET-MAD proposed the forms. Each defect is in its lowest held charge, and a group such as OH is whole unless a note says otherwise. A layer's band edges are calculated apart, in the same functional on a k-mesh, and lined up by the potential at its inner atoms. They are the bulk material's, and lack a thin layer's confinement, though a monolayer's are those of the lone sheet. A crystal's have r²SCAN's shift from spin–orbit coupling, which nothing else has, and a glass's lie in the tails of its bands. Against 10 measured activation energies of H₂'s reaction with dangling bonds and of the H's loss, with zero-point terms, HSE06 was 0.35 eV off on average (16% of their size). That missed our marks, but beat predicting no change between like cases. The others' mean misses were: HISS 0.36 eV (17%), r²SCAN 0.39 eV (18%). At the Si and Ge of a channel, its barriers counted from H₂ in the gas were on average 0.33 eV too low (21%), and its energies to free an H atom 0.48 eV too high (18%). Some of the measured barriers count from H₂ dissolved in the oxide, which could move that first error by 0.1 eV (6%) either way. Those are all in Si, SiGe, SiC or SiO₂, and no other material's, passivant's or step's energy was checked. r²SCAN's anharmonic X–H stretches were on average 2.6% from 12 measured ones, some of them on free surfaces. That failed our check, as it did no better between like cases than predicting no change. Against 10 measured levels of dangling bonds at Si and SiC under SiO₂, HSE06 was 0.58 eV off on average (28% of the gap). That failed our check, as it did no better between like cases than predicting no change. On Si its +1/0 levels were on average 0.31 eV too low (28%), and its 0/−1 levels 0.13 eV too high (12%). On SiC those of a C adatom over a second-layer C, which may not be the measured centre, were 2.01 eV too high (62%). Against 46 measured levels of main-group defects in bulk crystals, placed in the middle of such stacks' channels, HSE06 gave a value for 43, and was 0.13 eV off on average (7% of the gap). That missed our marks, but beat predicting no change between like cases. Against 24 measured levels of transition metals placed likewise, HSE06 was 0.18 eV off on average (13% of the gap). That passed our check. Against 9 measured levels in insulators, which are less surely assigned, HSE06 gave a value for 7, and was 0.54 eV off on average (8% of the insulator's calculated gap), mostly too low. That missed our marks, but beat predicting no change between like cases. Against 36 measured valence offsets at insulators, HSE06 was 0.73 eV off on average (36% of their size), mostly too low. That missed our marks, but beat predicting no change between like cases. HSE06's isotropic hyperfine couplings were a median of 22% from 9 measured ones. That missed our marks, but beat predicting no change between like cases. For amorphous Al₂O₃ on amorphous InGaZnO₄, the HSE06 barrier for holes from amorphous InGaZnO₄ into amorphous Al₂O₃, as a mean over its interfaces, is 1.21 eV (127%) under one laboratory's measurement, and has the opposite sign, so which side's band edge is the higher is probably wrong here."], "members": [{"member": "at a depth of 0.4 Å (Ga14, which was bonded to four O)", "note": "In HSE06 these two charges are never the lowest together. With the passivant: In HSE06 these atoms have left their sites in the clean stack, by up to 2.9 Å: in charge +2 and +1, O84, O138 and O266; in charge 0 and −1, Al271, O84, O138 and O266. The energies and levels of such a charge include that rearrangement. With the passivant: In HSE06's charge −1 the stack has rebonded well beyond the defect, and an atom over 5 Å away has moved by over 1 Å. Its energy and levels include that rearrangement. With the passivant: In HSE06's charge +2 the stack's own anions have bonded to each other (O84–O138), which takes two holes. A level that makes such a bond may be the stack's own, and the search reaches it beside only some defects. ", "HSE06": 0.9, "TASK": 0.04}, {"member": "at a depth of 2.2 Å (Ga3, which was bonded to five O)", "note": "In HSE06 these two charges are never the lowest together. Bare: In HSE06 these atoms have left their sites in the clean stack, by up to 1.8 Å: in charge +2, O138 and O266; in charge +1, O266. The energies and levels of such a charge include that rearrangement. Bare: In HSE06's charge +2 the stack's own anions have bonded to each other (O104–O138), which takes two holes. A level that makes such a bond may be the stack's own, and the search reaches it beside only some defects. With the passivant: In charge +1 the atoms ended in different forms in HSE06 and r²SCAN, so part of their difference is one of structure. With the passivant: In HSE06's charge +1 the stack's own anions have bonded to each other (O266–O268), which takes two holes. A level that makes such a bond may be the stack's own, and the search reaches it beside only some defects. With the passivant: In HSE06 the far atoms' potential fits the model of charge −1 poorly, so its correction is less sure.", "HSE06": 0.71, "HISS": 1.29, "TASK": -0.64, "r²SCAN": -0.1}, {"member": "at a depth of 6.3 Å (Ga1, which was bonded to four O)", "HSE06": 0.75, "HISS": 1.12, "TASK": 0.0}]}]}